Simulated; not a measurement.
{"formula": "Ca3SnTe4", "space_group": "P4/mmm", "property": "point defect", "of": {"defect": "Te vacancy", "site": ["Te", "1d", 0.5, 0.5, 0.5]}, "method": {"name": "DD-RSH-CAM supercell at one k-point, with the atoms held where r²SCAN+rVV10 left them after a search in PBEsol, and corrected for its size", "program": "VASP 6.6.1, with our DFT code for the band gap and the permittivities, our DFT code for the step to the valence-band top, and pydefect 0.10.1 for the correction", "known_error": "Seven anion vacancies' levels were 0.2 eV from measured ones on average. Any check of this hybrid's levels against measurement, here or in the notes, used r²SCAN's step from the supercell's highest filled level to the valence-band top. None was repeated with the hybrid's own step, which is used here. That step is calculated in our DFT code, and is taken to be the same in VASP."}, "notes": ["The remaining notes are on the crystal's structure and ground state.", "Without spin–orbit coupling, a narrow gap in r²SCAN+rVV10 of a compound of Sb, Te, Hg or Tl can be too wide as well as too narrow.", "With spin–orbit coupling a gap in r²SCAN+rVV10 is usually too narrow, so it needn't be nearer the real one than the gap without."], "caution": "Some of these results are doubtful; see the notes after them.", "structure": {"cell": {"a": 4.486, "c": 12.738}, "sites": [["Ca", "1a", 0, 0, 0], ["Ca", "2h", 0.5, 0.5, 0.2498], ["Sn", "1b", 0, 0, 0.5], ["Te", "1c", 0.5, 0.5, 0], ["Te", "1d", 0.5, 0.5, 0.5], ["Te", "2g", 0, 0, 0.2499]], "relaxed_in": "r²SCAN+rVV10", "starting_structure": "a calculated one, made by putting other elements into a structure from the Materials Project or the Crystallography Open Database and relaxing it with the learned potential PET-OMat"}, "values": {"host_band_gap_eV": 0.95, "stable_charges": [2, 1, 0, -1, -2], "transition_levels": [{"charges": "+2/+1", "above_valence_band_eV": 0.3, "below_conduction_band_eV": 0.65}, {"charges": "+1/0", "above_valence_band_eV": 0.36, "below_conduction_band_eV": 0.59}, {"charges": "0/-1", "above_valence_band_eV": 0.83, "below_conduction_band_eV": 0.12}, {"charges": "-1/-2", "above_valence_band_eV": 0.95, "below_conduction_band_eV": 0.0}]}, "ground_state": {"method": "r²SCAN+rVV10", "program": "our DFT code", "energy_above_hull_meV_per_atom": 12, "magnetic_order": "none"}, "notes_on_the_results": {"notes": ["Charges from +2 to −2 were calculated, in a supercell of 48 atoms whose images lie 10.0 Å apart. There, at one mean-value k-point, away from Γ, VASP relaxed 15 defect structures with PBEsol, and then, with r²SCAN+rVV10, the best at each charge that the defect held. A relaxation stops, often at its first step in the second functional, once it is predicted to gain under 4 meV more in the first or 8 meV in the second, and that gain is counted. One that runs out of steps may have up to 50 meV left. The size correction (after Kumagai and Oba) uses a static permittivity taken as 20 to over 200 by axis. In our DFT code's perturbation theory with r²SCAN a polar vibration is too near zero in frequency to fix the permittivity, and that vibration is taken as real and very soft. Of three sites it is on the one that is lowest at a charge of +2, by 0.08 and 0.34 eV in PBEsol. Its other charges were started only there, and on another site its levels may differ.", "VASP then ran DD-RSH-CAM on six of the defect's structures and on the perfect cell, with the atoms held. Those are the states that were stable in r²SCAN or might become so, and the hybrid hasn't tested any other charge. The valence-band top is the perfect cell's highest level, moved by DD-RSH-CAM's own step from its k-point to the true top, and the gap of 0.9 eV is DD-RSH-CAM's by our DFT code. These values leave out spin–orbit coupling, which narrows the ground state's gap by 0.14 eV. The step from the perfect cell's highest filled level to the valence-band top is 0.60 eV, by two DD-RSH-CAM runs in our DFT code on r²SCAN+rVV10's structures: the perfect supercell at its one k-point, and the crystal's own cell on a k-mesh. Having only one k-point shifts that level, usually downwards through the exact exchange, and counting the step from it cancels that error. DD-RSH-CAM's share of exact exchange falls from 100% at short range to 8% at long range, which is the inverse of the crystal's electronic permittivity, and is half way between at 0.4 Å.", "As the Fermi level rises through the gap, the defect's charge goes from +2 to +1, then 0, then −1, then −2. (+2/+1) lies 0.30 eV above the valence-band top and 0.65 eV below the conduction-band bottom. (+1/0) lies 0.36 eV above the valence-band top and 0.59 eV below the conduction-band bottom. (0/−1) lies 0.83 eV above the valence-band top and 0.12 eV below the conduction-band bottom. (−1/−2) lies 0.95 eV above the valence-band top and 0.00 eV below the conduction-band bottom.", "Counting from the valence-band top, the study from r²SCAN+rVV10's energies, in HSE06's gap of 1.0 eV, has (+2/+1) at 0.12 eV; (+1/0) unsettled at 0.47 eV; (0/−1) at 0.78 eV; (−1/−2) at 0.90 eV. That puts (+2/+1) 0.85 eV, (0/−1) 0.19 eV and (−1/−2) 0.07 eV below HSE06's conduction-band bottom. That study's energy at a charge of +1 isn't plain r²SCAN's, whose self-interaction tends to spread a carrier. The trapped electron's energy is taken from its orbital, as calculated in the same structure without that carrier. Not all of that study's levels are settled.", "At a charge of +2, its 4 nearest Sn (at first 3.17 Å away) move about 0.15 Å outwards, and its 2 nearest Ca (at first 3.19 Å away) move about 0.15 Å outwards. At a charge of +1, with one unpaired electron and 69% of the atoms' spin on two Sn, its 4 nearest Sn (at first 3.17 Å away) move by under 0.05 Å on average, and its 2 nearest Ca (at first 3.19 Å away) move about 0.1 Å outwards. At a charge of 0, its 4 nearest Sn (at first 3.17 Å away) move by up to 0.5 Å inwards, and its 2 nearest Ca (at first 3.19 Å away) move about 0.05 Å outwards. At a charge of −1, with one unpaired electron and 56% of the atoms' spin on two Sn, its 4 nearest Sn (at first 3.17 Å away) move by up to 0.5 Å inwards, and its 2 nearest Ca (at first 3.19 Å away) move about 0.05 Å inwards. At a charge of −2, its 4 nearest Sn (at first 3.17 Å away) move about 0.4 Å inwards, and its 2 nearest Ca (at first 3.19 Å away) move by 0.1 to 0.6 Å inwards.", "With self-interaction taken out, the study in r²SCAN traps an electron 0.85 eV from the conduction-band bottom, at a charge of +1. Methods can differ by half an eV or more on such a carrier, even on one structure.", "That near the valence-band top, and at so high a charge, (+2/+1) may not lie in the gap at all, given the error of the correction for the cell's size. That near the conduction-band bottom, and at so high a charge, (−1/−2) may not lie in the gap at all, given the error of the correction for the cell's size.", "The charges +1 and −1 are stable by 0.06 eV at most, which is within this method's error, so they may not all be stable."]}, "run_times": {"this_property": ["Our DFT code, r²SCAN DFPT permittivity and Born charges with their ground state (8 atoms, 144 k-points, 400-point k-mesh for the density and further k-points of its own for the field's response): 49 s on 16 vCPUs (AMD EPYC).", "Our DFT code, RPA@r²SCAN dielectric matrix at one q-point with its ground state (8 atoms, 4 k-points, 1,069 empty bands, 150 eV screening cutoff): 51 s on 16 vCPUs (Intel Xeon).", "Our DFT code, DD-RSH-CAM single point (8 atoms, 72 k-points): 63 s on 16 vCPUs (Intel Xeon).", "Our DFT code, DD-RSH-CAM's screened stand-in single point with band energies (8 atoms, 72 k-points, bands at 2 k-points): 2.5 min on 16 vCPUs (Intel Xeon).", "Our DFT code, r²SCAN single point, 2 runs (8 atoms): 7 s (32 k-points) and 12 s (144 k-points) on 4 vCPUs (AMD EPYC).", "Our DFT code, r²SCAN single point with band energies, 2 runs (8 atoms, 100 k-points): 11 s (bands at 4 k-points) and 20 s (bands at 69 k-points) on 4 vCPUs (AMD EPYC).", "Our DFT code, HSE06 single point with band energies (8 atoms, 72 k-points, bands at 2 k-points): 60 s on 16 vCPUs (Intel Xeon).", "Our DFT code, r²SCAN single point with band energies (8 atoms, 147 k-points, bands at 4 k-points): 13 s on 4 vCPUs (Intel Xeon).", "Our DFT code, r²SCAN DFPT Γ-point phonons, permittivity and Born charges with their ground state (8 atoms, 100 k-points, 972-point k-mesh for the density and further k-points of its own for the field's response): 2.0 min on 16 vCPUs (Intel Xeon).", "Our DFT code, r²SCAN DFPT Γ-point phonons with their ground state (8 atoms, 384 k-points): 84 s on 16 vCPUs (Intel Xeon).", "pydefect, finite-size charge corrections, 30 runs: 2 to 8 s each on 4 vCPUs, summing to 1.8 min.", "Our DFT code, DD-RSH-CAM single point of the perfect supercell for the step to the valence-band top (48 atoms, 1 k-point): 51 s on 16 vCPUs (Intel Xeon).", "Our DFT code, DD-RSH-CAM single point with band edges for the step to the valence-band top (8 atoms, 72 k-points): 46 s on 16 vCPUs (Intel Xeon).", "Its runs, timed or not, include those on the perfect crystal, and the semilocal search for the defect's structures."]}}